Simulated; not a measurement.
{"formula": "Tl3Zn2PdF9", "space_group": "P-3m1", "property": "magnetic ground state among collinear orders", "method": {"name": "r²SCAN", "program": "dft", "known_error": "On insulators without a U in our tests, it told rightly whether a magnet has a net moment or is an antiferromagnet in 124 of 135, missed measured ordered moments by 0.4 μB on average, and gave an order to 9 of 22 that really have none. Its competing phases and elements may have used any of our builds. Put on one zero, their energies agreed within 0.13 meV per atom in nine of ten, but about one magnetic run in fifty ended in another state."}, "notes": ["The moments are spins alone, and a site's is that within a sphere whose radius is about 0.4 of its atom's shortest bond.", "A label such as F2 counts that element's sites, in the structure's order.", "The values with spin–orbit coupling rest on a further run, with no atom moved and the spins started along c. All the others leave it out."], "caution": "Some of these results are doubtful; see the notes after them.", "values": {"magnetic_order": "antiferromagnetic", "kind_of_order_is_decided_in_this_method": true, "net_moment_μB_per_formula_unit": 0.0, "site_moments_μB": {"Pd": [1.41, -1.41], "F2": [0.06, -0.06]}, "with_spin_orbit": {"sizes_of_spin_moments_μB": {"Pd": 1.4}}, "without_it_on_the_same_k_points": {"sizes_of_spin_moments_μB": {"Pd": 1.41}}, "list_of_orders": [{"order": "the ground state's order (spins opposed in 2/3 of the Pd–Pd pairs at 5.91 Å and all at 7.26 Å)", "energy_meV_per_magnetic_atom": -12.5}, {"order": "spins opposed in 2/3 of the Pd–Pd pairs at 5.91 Å and none at 7.26 Å", "energy_meV_per_magnetic_atom": -12.5}, {"order": "spins opposed in none of the Pd–Pd pairs at 5.91 Å and all at 7.26 Å", "energy_meV_per_magnetic_atom": -0.8}, {"order": "parallel spins", "energy_meV_per_magnetic_atom": 0}]}, "structure": {"cell": {"a": 5.908, "c": 7.256}, "sites": [["Tl", "1a", 0, 0, 0], ["Tl", "2d", "1/3", "2/3", 0.337], ["Zn", "2d", "1/3", "2/3", 0.8432], ["Pd", "1b", 0, 0, 0.5], ["F", "3e", 0.5, 0, 0], ["F", "6i", 0.1731, 0.8269, 0.6769]], "relaxed_in": "r²SCAN", "starting_structure": "a calculated one from the Alexandria database"}, "ground_state": {"method": "r²SCAN", "program": "dft", "energy_above_hull_meV_per_atom": 6}, "notes_on_the_results": {"notes": ["By their coarse meshes of k-points, the list's energies can be several meV off.", "Spins are opposed in 2/3 of the Pd–Pd pairs at 5.91 Å and in all at 7.26 Å. The spins form alternating (011) layers, 4.2 Å apart.", "This is the lowest state found from five collinear starts. The list's distances and energies, per Pd, are from rougher runs with fewer k-points, on the structure relaxed from parallel spins. With the two compared states relaxed and with the full k-points, this state lies 12.5 meV per Pd below parallel spins. The list leaves out the state without moments, which lies at +966.", "By our own fit to the orders' energies, the Pd–Pd pairs at 5.91 Å favour opposed spins, yet this order has 1/3 of them parallel. So a non-collinear order, which this search leaves out, is likely to be lower.", "Without a U, the gap in r²SCAN of a compound with moments on an open d shell can be several times too narrow."]}}